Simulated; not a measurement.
{"formula": "SrCuN", "space_group": "Pnma", "property": "spin–orbit splittings at the band edges", "method": {"name": "r²SCAN with spin–orbit coupling", "program": "dft", "known_error": "In our tests on 11 semiconductors with no atom heavier than tellurium, r²SCAN's split-off energies were typically 5% under the measured ones (in Carrier and Wei, arXiv:cond-mat/0403409), while its gaps are usually too narrow, and its spin splittings have had only one test against measurement (Sakano et al., arXiv:1205.3005)."}, "notes": ["The bands, and so the gap, were made self-consistent with spin–orbit coupling, with no atom moved.", "The crystal has an inversion, which with time reversal keeps every level twofold, so no band's spins are split."], "caution": "The crystal's structure or ground state is in some doubt; see the notes after the results.", "values": {"r²SCAN_gap_without_the_coupling_eV": 0.36, "r²SCAN_gap_with_the_coupling_eV": 0.35, "valence_top_at": "Γ", "conduction_bottom_at": "Γ", "valence_spin_splitting_meV": 0, "valence_spin_splitting_coefficient_α_eV_Å": 0, "conduction_spin_splitting_meV": 0, "conduction_spin_splitting_coefficient_α_eV_Å": 0}, "structure": {"cell": {"a": 9.035, "b": 13.188, "c": 5.362}, "sites": [["Sr", "4c", 0.0199, 0.25, 0.0032], ["Sr", "8d", 0.1613, 0.5863, 0.5169], ["Cu", "4a", 0, 0, 0], ["Cu", "8d", 0.176, 0.1572, 0.5166], ["N", "4c", 0.2557, 0.25, 0.2878], ["N", "8d", 0.0868, 0.0803, 0.7611]], "relaxed_in": "r²SCAN", "starting_structure": "a measured one from the Crystallography Open Database"}, "ground_state": {"method": "r²SCAN", "program": "dft", "energy_above_hull_meV_per_atom": 0, "magnetic_order": "none"}, "notes_on_the_results": {"notes": ["Without the coupling, neither edge is a threefold level that lies clear of the other bands, so no split-off energy is given.", "The remaining notes are on the crystal's structure and ground state.", "In r²SCAN, a gap as narrow as this crystal's is often half the real one, or less."]}, "run_times": {"this_property": ["r²SCAN+SOC single point with band energies (36 atoms, 30 k-points, with a search for the band edges over many further k-points): 75 s on 16 vCPUs (AMD EPYC)."]}}